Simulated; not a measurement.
{"formula": "Li2Pd3B", "space_group": "P4_332", "property": "the elastic constants, and the bulk, shear and Young's moduli, in a hybrid", "method": {"name": "small strains in a hybrid, starting from the crystal as relaxed in PBE0", "program": "dft", "run_in": "PBE0", "as_run": ["There are no elastic constants in PBE0. A strained cell's energy doesn't fit a stress that is linear in the strain, as happens near an instability. That was in r²SCAN at the hybrid's lattice, where the cells are first relaxed, so none was run in the hybrid."], "in_general": "The crystal is strained slightly along each independent direction, in the hybrid that relaxed it and its own magnetic order. Each cell's atoms are relaxed on a coarse k-mesh, and r²SCAN's change of stress on a fine one corrects for that, except in a magnetic or correlated insulator, or where a strain nearly closes r²SCAN's gap. The moduli are Hill's means at 0 K. The DFT code relaxes the crystal and each strained cell's atoms, and gives the stresses. Our own scripts combine them and fit the constants."}, "values": {"bulk_modulus_in_GPa": null, "shear_modulus_in_GPa": null, "Young's_modulus_in_GPa": null}, "structure": {"cell": {"a": 6.774}, "sites": [["Li", "8c", 0.4448, 0.4448, 0.4448], ["Pd", "12d", 0.125, 0.6958, 0.5542], ["B", "4a", 0.125, 0.125, 0.125]], "relaxed_in": "PBE0", "starting_structure": "a measured one from the Crystallography Open Database"}, "notes_on_the_results": {"notes": ["There are no elastic constants in PBE0. A strained cell's energy doesn't fit a stress that is linear in the strain, as happens near an instability. That was in r²SCAN at the hybrid's lattice, where the cells are first relaxed, so none was run in the hybrid."]}, "run_times": {"this_calculation": ["r²SCAN relaxation in a fixed cell for the elastic constants, 3 runs (24 atoms, 9×9×9 k-mesh): from 34 s (3 steps) to 6.5 min (11 steps) on 16 vCPUs (AMD EPYC), summing to 13 min."]}}